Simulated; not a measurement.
{"formula": "Ba2AuAl2", "space_group": "C2/c", "property": "Bader charges", "method": {"name": "r²SCAN, with Bader's analysis of the density", "program": "our DFT code", "known_error": "In our tests on over 100 crystals, our DFT code's and VASP's mean charges of an element differed by 0.01 e in the median, and by about 0.3 e at most, in perchlorates, where our DFT code's match a calculation with all the electrons."}, "notes": ["A Bader charge is not an oxidation state: in a salt it's usually smaller, and in an alloy it also counts how the atoms share the space.", "Our own script averages the atoms' charges, and gives any maximum of the density on a bond between two like atoms of a non-metal or metalloid to those atoms.", "Electrons between the atoms, as in an electride, count as an atom's unless the density has a maximum there.", "The values leave out spin–orbit coupling."], "caution": "The crystal's structure or ground state is in some doubt; see the notes after the results.", "structure": {"cell": {"a": 11.666, "b": 7.608, "c": 7.638, "beta": 114.05}, "sites": [["Ba", "8f", 0.1898, 0.0076, 0.4727], ["Au", "4e", 0, 0.6502, 0.25], ["Al", "8f", 0.0444, 0.3494, 0.1092]], "relaxed_in": "r²SCAN", "starting_structure": "a calculated one from the Alexandria database"}, "values": {"mean_charges_e": {"Ba": 1.1, "Au": -2.49, "Al": 0.14}, "mean_basin_volumes_Å3": {"Ba": 31.4, "Au": 41.5, "Al": 25.2}}, "ground_state": {"method": "r²SCAN", "program": "our DFT code", "energy_above_hull_meV_per_atom": 100, "magnetic_order": "none"}, "notes_on_the_results": {"notes": ["The remaining notes are on the crystal's structure and ground state.", "Started from a learned potential's guess instead, DFT relaxes the crystal into another form, with space group C2/c and 31.34 Å³ per atom, which is 4 meV per atom lower."]}, "run_times": {"this_property": ["Our DFT code, r²SCAN single point with Bader charges (10 atoms, 294 k-points): 16 s on 16 vCPUs (Intel Xeon)."]}}